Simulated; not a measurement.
{"step": "Si–Si + H₂O → Si–OH + H–Si", "site": "a vacancy of O", "place": "3.1 Å into the amorphous SiO₂ from interface 1, the Si face, (0001), of 4H-SiC under SiO₂", "stack": "SiO₂ on the polar faces of 4H-SiC", "series": ["the reactions of one O vacancy (at O278, a vacancy of O) in a stack of SiO₂ on the polar faces of 4H-SiC, by the reagent", "the step Si–Si + H₂O → Si–OH + H–Si, at the O vacancy of amorphous SiO₂ in a stack of SiO₂ on the polar faces of 4H-SiC, by its depth at interface 1, the Si face, (0001), of 4H-SiC under SiO₂"], "model": "The clean cell has 282 atoms and is 11.1 × 11.1 Å in the plane. It repeats 15 Å of 4H-SiC and 11 Å of amorphous SiO₂, with no vacuum. In the plane the 4H-SiC has r²SCAN's lattice constant (a = 3.078 Å). The film is one small, fully bonded network of about 2.2 g/cm³, which stands in for the glass. Interface 1 has 11 Si–O bonds to the film, with one C adatom on three Si. Interface 2 has eight C–Si and three C–O bonds to the film. The cell is one of 48 networks that were annealed by switching bonds under a model of springs, with eight H atoms on chosen sorts of site. The learned potential PET-MAD relaxed the lowest, and r²SCAN chose among eight for a low energy, a clean gap, a small field in the channel and a usual density. The cell was aged until 47 anneals and pushes with PET-MAD proposed nothing that r²SCAN put 0.01 eV lower. r²SCAN then relaxed its atoms and its period. A real interface has many local structures, and this is only one.", "method": "Plane-wave PAW DFT in our DFT code, with waves that fade out about a cutoff of 510 eV and end at 561, the one k-point (¼, ¼, ¼) and 0.01 eV of Gaussian smearing. A model of springs sketched routes for this step, with its possible partners and the sides from which they meet. A learned potential followed those, and proposed 4 routes. The meta-GGA r²SCAN took a single point at each one's top, and relaxed the ends of each, with all atoms free in a fixed lattice. It ran a climbing-image nudged elastic band of five inner images on 2 of them, and the one with about the lowest top is given, with a preference for the named bonds and for low ends. The screened hybrid HSE06 then relaxed that route's ends and band again. The values in the double range-separated hybrid HISS are single points on HSE06's structures. The values in r²SCAN+rVV10 and the GGA RPBE are single points on r²SCAN's structures. The periodic images of each stage's fitted dipole are removed by this study's own model of layered dielectrics. Every functional's start, top and end were solved with a search for lower electronic states. This is one step at one site of one model, and another mechanism can be lower. The energies have no vibrations, tunnelling or temperature.", "known_errors": "Against 10 measured activation energies of H₂'s reaction with dangling bonds and of the H's loss, with zero-point terms, HSE06 was 0.35 eV off on average (16% of their size). That missed our marks, but beat predicting no change between like cases. The others' mean misses were: HISS 0.36 eV (17%), r²SCAN 0.39 eV (18%). At the Si and Ge of a channel, its barriers counted from H₂ in the gas were on average 0.33 eV too low (21%), and its energies to free an H atom 0.48 eV too high (18%). Some of the measured barriers count from H₂ dissolved in the oxide, which could move that first error by 0.1 eV (6%) either way. Those are all in Si, SiGe, SiC or SiO₂, and no other material's, passivant's or step's energy was checked. In 162 cases drawn at random, a wider search from another seed found a top over 0.1 eV lower in r²SCAN for 11, by up to 1.05 eV (65% of its barrier). In 124 cases, VASP's r²SCAN barrier on the same structures differed by 0.01 eV on average (0.9%). A site alone was relaxed once from the clean stack's structure, with no search for lower forms. ", "notes": ["In r²SCAN the path passes a well of at least 0.71 eV, so it is more than one step, and only one of its tops was climbed."], "conventions": "The reaction energy is the end's less the start's. Each is this route's own local minimum, with the reactants or the products side by side, and their lowest form can lie well under it. Atoms keep their numbers in the clean stack, but for added ones and the site's own H, which follow those, and z runs across the layers. Each near atom is given in one periodic image, so a bond may cross the cell's edge. An IAO charge is an atom's charge in our DFT code's intrinsic atomic orbitals.", "bonds_in_HSE06": {"broken": ["Si200–Si215", "O283–H285"], "formed": ["Si200–H285", "Si215–O283"]}, "barrier_eV": {"HSE06": 3.18, "HISS": 3.38, "r²SCAN": 3.03, "r²SCAN+rVV10": 3.01, "RPBE": 3.15}, "reverse_barrier_eV": {"HSE06": 3.98, "HISS": 4.32, "r²SCAN": 3.92, "r²SCAN+rVV10": 3.89, "RPBE": 3.75}, "reaction_energy_eV": {"HSE06": -0.8, "HISS": -0.94, "r²SCAN": -0.89, "r²SCAN+rVV10": -0.88, "RPBE": -0.6}, "eV over the neutral site alone and H₂O in the gas": {"start": {"HSE06": 0.07, "HISS": -0.01, "r²SCAN": -0.17, "r²SCAN+rVV10": -0.39, "RPBE": 0.49}, "top": {"HSE06": 3.25, "HISS": 3.36, "r²SCAN": 2.86, "r²SCAN+rVV10": 2.62, "RPBE": 3.64}, "end": {"HSE06": -0.73, "HISS": -0.95, "r²SCAN": -1.06, "r²SCAN+rVV10": -1.27, "RPBE": -0.1}}, "agreement_of_the_functionals": {"spread_of_the_barrier": "0.37 eV, or 12% of HSE06's barrier", "all_give_the_reaction_energy_one_sign": true}, "paths": {"HSE06": {"distance_along_it_angstrom": [0.0, 2.1, 3.92, 6.15, 8.28, 10.62, 13.2], "uncorrected_energy_eV": [0.0, 0.66, 0.9, 1.34, 3.18, 0.26, -0.8], "lengths_angstrom": {"Si200–Si215": [2.42, 2.43, 2.45, 2.49, 2.93, 3.43, 3.53], "Si200–H285": [5.72, 3.81, 2.87, 2.62, 1.81, 1.46, 1.46], "Si215–O283": [5.48, 4.8, 3.7, 3.22, 2.68, 1.72, 1.62], "O283–H285": [0.96, 0.96, 0.97, 0.97, 1.39, 2.55, 2.39]}}, "r²SCAN": {"distance_along_it_angstrom": [0.0, 2.68, 3.71, 5.89, 9.48, 12.69, 16.74], "uncorrected_energy_eV": [0.0, 0.77, 0.84, 0.13, 1.03, 3.03, -0.89], "lengths_angstrom": {"Si200–Si215": [2.42, 2.44, 2.44, 2.42, 2.47, 2.92, 3.57], "Si200–H285": [5.75, 3.43, 3.51, 4.77, 2.95, 1.82, 1.46], "Si215–O283": [5.41, 4.38, 4.36, 5.44, 3.59, 2.7, 1.62], "O283–H285": [0.96, 0.97, 0.96, 0.96, 0.97, 1.41, 2.47]}}}, "hydrogen's_vibrations_in_r²SCAN": {"moving_atoms_with_all_others_held": ["H285"], "harmonic_modes_per_cm": {"start": [295, 1131, 3725], "top": ["1046i", 1020, 1722], "end": [819, 1025, 2319]}, "zero_point_energy_to_add_eV": {"barrier": {"H": -0.149, "D": -0.106}, "reverse_barrier": {"H": -0.088, "D": -0.062}, "reaction_energy": {"H": -0.061, "D": -0.043}}}, "rates": {"about": "Estimates as (kT/h) exp(−barrier/kT), with any zero-point term above, and with no entropy or tunnelling. They are for atoms that already lie as at that end, so the supply of a reactant isn't in them. A barrier under 0.15 eV has none, nor has a path with no top between its ends, or an end that is held or that lies over a dip. The isotope ratio is from the harmonic partition functions of the modes above. An error of 0.1 eV is a factor of 18 at 125 °C, and of 6 at 400 °C.", "forward at 125 °C": {"log10_per_second": {"HSE06": -25.4, "HISS": -28.0, "r²SCAN": -23.5, "r²SCAN+rVV10": -23.3, "RPBE": -25.1}, "spread_in_decades": 4.7, "rate_over_that_with_D_for_every_moving_H": 4.3}, "forward at 400 °C": {"log10_per_second": {"HSE06": -9.5, "HISS": -11.0, "r²SCAN": -8.4, "r²SCAN+rVV10": -8.3, "RPBE": -9.3}, "spread_in_decades": 2.7, "rate_over_that_with_D_for_every_moving_H": 2.6}, "reverse at 125 °C": {"log10_per_second": {"HSE06": -36.3, "HISS": -40.6, "r²SCAN": -35.6, "r²SCAN+rVV10": -35.2, "RPBE": -33.4}, "spread_in_decades": 7.2, "rate_over_that_with_D_for_every_moving_H": 2.3}, "reverse at 400 °C": {"log10_per_second": {"HSE06": -16.0, "HISS": -18.5, "r²SCAN": -15.5, "r²SCAN+rVV10": -15.3, "RPBE": -14.3}, "spread_in_decades": 4.2, "rate_over_that_with_D_for_every_moving_H": 1.8}}, "electrons_in_HSE06": {"gap of 4H-SiC, eV": 3.13, "start": {"iao_charges": {"O283": -0.78, "H284": 0.39, "H285": 0.4, "Si215": 1.38, "Si200": 1.38}, "localised orbitals over the valence edge of 4H-SiC": [{"eV": -1.34, "spin": "both", "filling": 1.0, "largest_shares": {"Si215": 0.12, "Si200": 0.11, "O190": 0.08, "O232": 0.05}}]}, "top": {"iao_charges": {"O283": -0.77, "H284": 0.38, "H285": 0.07, "Si215": 1.56, "Si200": 1.54}, "localised orbitals over the valence edge of 4H-SiC": [{"eV": -1.14, "spin": "both", "filling": 1.0, "largest_shares": {"O283": 0.13, "H285": 0.09, "Si200": 0.05, "O245": 0.04}}]}, "end": {"iao_charges": {"O283": -0.84, "H284": 0.41, "H285": -0.2, "Si215": 1.82, "Si200": 1.54}, "localised orbitals over the valence edge of 4H-SiC": [{"eV": -1.78, "spin": "both", "filling": 1.0, "largest_shares": {"H285": 0.16, "O283": 0.11, "O244": 0.11, "O190": 0.03}}]}}, "ends_in_HSE06": {"start": [{"atom": "O283", "bonds_angstrom": {"H285": 0.958, "H284": 0.96}, "bond_angles_degrees": [105.1]}, {"atom": "H284", "bonds_angstrom": {"O283": 0.96}}, {"atom": "H285", "bonds_angstrom": {"O283": 0.958}}, {"atom": "Si215", "bonds_angstrom": {"O253": 1.625, "O232": 1.64, "O250": 1.645, "Si200": 2.417}, "bond_angles_degrees": [103.5, 103.7, 107.8, 108.8, 110.4, 122.1]}, {"atom": "Si200", "bonds_angstrom": {"O190": 1.608, "O227": 1.626, "O244": 1.657, "Si215": 2.417}, "bond_angles_degrees": [95.5, 106.2, 108.0, 109.3, 111.7, 124.2]}], "end": [{"atom": "O283", "bonds_angstrom": {"H284": 0.966, "Si215": 1.618}, "bond_angles_degrees": [119.3]}, {"atom": "H284", "bonds_angstrom": {"O283": 0.966}}, {"atom": "H285", "bonds_angstrom": {"Si200": 1.456}}, {"atom": "Si215", "bonds_angstrom": {"O253": 1.599, "O250": 1.608, "O283": 1.618, "O232": 1.625}, "bond_angles_degrees": [102.1, 107.7, 109.5, 110.1, 111.2, 116.0]}, {"atom": "Si200", "bonds_angstrom": {"H285": 1.456, "O190": 1.619, "O227": 1.627, "O244": 1.647}, "bond_angles_degrees": [100.3, 106.0, 109.4, 110.9, 113.0, 116.5]}]}, "near_atoms_in_HSE06_angstrom": {"start": {"H285": [-0.79, -2.84, 3.44], "O283": [0.04, -2.45, 3.7], "Si215": [-0.89, 0.33, -0.94], "Si200": [0.98, 1.46, 0.11], "H284": [0.71, -2.97, 3.27], "O227": [0.75, 0.8, 1.58], "O250": [-0.81, -1.2, -0.32], "O190": [2.38, 0.89, -0.43], "O253": [-0.97, 0.1, -2.54], "Si218": [-1.3, -2.54, 0.43], "O232": [-2.28, 1.06, -0.46], "O272": [-2.37, 0.62, 2.05], "H191": [2.83, 1.18, -1.23], "O244": [1.11, 3.1, 0.25], "O254": [-2.08, -2.08, 1.76], "O234": [1.88, -1.13, -2.62], "O229": [1.89, -2.73, -0.5], "Si199": [-2.76, 1.71, 0.94], "Si192": [1.31, 0.53, 3.06], "O245": [-0.1, -3.54, 0.86], "Si197": [-2.85, -0.86, 2.46], "Si194": [1.63, -2.63, -2.07], "O265": [2.32, -0.75, 3.06], "O274": [-1.92, 3.01, 1.33], "O240": [0.03, 0.42, 4.05], "Si207": [1.5, -3.73, 0.7], "Si169": [-1.08, -0.06, -4.16], "O268": [2.22, -3.18, 2.04], "O230": [-1.75, 3.12, -2.59], "Si202": [3.21, -2.01, 2.59], "H182": [1.41, 3.92, -1.97], "O252": [-2.39, -0.95, 4.01], "Si203": [1.27, 4.42, 1.2], "O224": [-1.1, 4.77, -0.49], "Si188": [-1.5, 4.55, 1.1], "Si210": [-1.26, -0.14, 4.88], "Si205": [-2.14, 4.39, -1.66], "O233": [-0.75, -1.01, 6.13], "Si204": [0.41, -1.98, 6.66], "O262": [-0.22, -3.44, 6.21]}, "top, those over 0.1 Å from the start": {"H285": [0.0, 0.0, 0.0], "O283": [0.15, -1.26, 0.57], "Si215": [-1.36, 0.27, -1.02], "Si200": [0.99, 1.5, 0.21], "H284": [1.02, -1.55, 0.27], "O227": [0.83, 1.08, 1.74], "O250": [-1.9, -1.16, -0.56], "O190": [2.25, 0.83, -0.49], "O253": [-0.97, 0.22, -2.57], "Si218": [-1.24, -2.43, 0.43], "O232": [-2.34, 1.46, -0.56], "O272": [-2.3, 0.6, 1.86], "O254": [-1.95, -2.1, 1.86], "O229": [1.96, -2.82, -0.51], "Si199": [-2.8, 1.83, 0.97], "Si192": [1.37, 0.55, 3.16], "O245": [-0.12, -3.68, 0.73], "O274": [-2.04, 3.13, 1.48], "O252": [-2.4, -0.8, 3.98], "Si188": [-1.55, 4.64, 1.15]}, "end, those over 0.1 Å from the start": {"H285": [0.07, 2.28, -0.58], "O283": [0.22, -0.1, -0.43], "Si215": [-1.29, -0.11, -1.01], "Si200": [1.27, 2.0, 0.19], "H284": [0.96, -0.17, -1.04], "O227": [0.96, 1.33, 1.64], "O250": [-1.84, -1.53, -0.49], "O190": [2.43, 1.15, -0.56], "O253": [-1.19, -0.07, -2.61], "Si218": [-1.63, -2.8, 0.49], "O272": [-2.28, 0.47, 1.94], "H191": [3.06, 1.55, -1.16], "O244": [1.88, 3.52, 0.36], "O254": [-2.11, -2.28, 1.94], "O229": [1.84, -2.61, -0.5], "Si192": [1.39, 0.84, 3.1], "O245": [-0.21, -3.51, 0.72], "O265": [2.41, -0.43, 3.11], "O274": [-1.83, 2.94, 1.36], "O240": [0.04, 0.51, 3.98], "Si207": [1.41, -3.47, 0.78], "Si169": [-1.14, -0.12, -4.22], "O268": [1.92, -2.73, 2.11], "Si202": [3.13, -1.8, 2.64], "Si203": [1.55, 4.71, 1.4], "O224": [-1.04, 4.68, -0.5], "Si188": [-1.36, 4.46, 1.11], "Si210": [-1.24, -0.03, 4.85], "O233": [-0.68, -0.93, 6.06], "O262": [-0.21, -3.34, 6.12]}}, "other_routes_in_r²SCAN": ["Its top lies 1.40 eV under the given one's, and in it Si175–O283 also breaks."], "run_times": ["r²SCAN relaxation in our DFT code (282 atoms): 48 s on 16 vCPUs (AMD EPYC).", "r²SCAN single point with a search for lower states in our DFT code, 5 runs (281 to 284 atoms): 97 to 226 s each on 16 vCPUs (AMD EPYC, AMD EPYC 9R45, Intel Xeon).", "sketches of the reaction's routes from a model of springs: 5 s on 2 vCPUs (AMD EPYC).", "searches for saddles and their ends with a learned potential, and not DFT (284 atoms): 141 s on one shared H100.", "r²SCAN single point in our DFT code, 4 runs (284 atoms): 31 to 105 s each on 16 vCPUs (AMD EPYC, Intel Xeon).", "r²SCAN relaxation of a reaction's end in our DFT code, 9 runs (281 to 284 atoms): 111 to 359 s each on 16 vCPUs (AMD EPYC, Intel Xeon).", "r²SCAN elastic band in our DFT code, 2 runs (284 atoms): 1,250 to 1,959 s each on 16 vCPUs (AMD EPYC 9755, AMD EPYC 9R45).", "HSE06 relaxation in our DFT code (282 atoms): 221 s on 16 vCPUs (AMD EPYC).", "HSE06 single point with a search for lower states in our DFT code (282 atoms): 29 s on one H200.", "HSE06 relaxation of a reaction's end in our DFT code, 2 runs (284 atoms): 331 to 545 s each on 16 vCPUs (AMD EPYC, Intel Xeon).", "HSE06 elastic band in our DFT code (284 atoms): 144 s on one H100.", "HSE06 single point with a search for lower states in our DFT code, 3 runs (284 atoms): 550 to 897 s each on 32 vCPUs (AMD EPYC, Intel Xeon).", "HSE06 relaxation of a reaction's end in our DFT code (281 atoms): 15 s on one H100.", "HSE06 single point with a search for lower states in our DFT code (281 atoms): 30 s on one H100.", "HISS single point with a search for lower states in our DFT code, 3 runs (284 atoms): 641 to 850 s each on 32 vCPUs (AMD EPYC).", "HISS single point with a search for lower states in our DFT code (282 atoms): 53 s on one H200.", "HISS single point with a search for lower states in our DFT code (281 atoms): 46 s on one H100.", "RPBE single point with a search for lower states in our DFT code, 5 runs (281 to 284 atoms): 92 to 269 s each on 16 vCPUs (AMD EPYC, Intel Xeon).", "r²SCAN+rVV10 single point with a search for lower states in our DFT code, 5 runs (281 to 284 atoms): 80 to 288 s each on 16 vCPUs (AMD EPYC, AMD EPYC 9755, Intel Xeon).", "r²SCAN displacements of hydrogen in our DFT code, 3 runs (284 atoms): 222 to 288 s each on 16 vCPUs (AMD EPYC 9755, Intel Xeon)."]}